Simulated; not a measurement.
{"formula": "Y5NpN6", "space_group": "C2/m", "property": "band gap", "method": {"name": "HSE06, without phonons or spin–orbit coupling", "program": "dft", "known_error": "In our tests HSE06 left no gap in two magnets that are measured to have one of about 1 eV or more."}, "notes": ["The calculation keeps the crystal's symmetry, so it could miss a gap that needs orbitals or charges to order, or atoms to pair.", "The remaining notes are on the crystal's structure and ground state.", "A partly filled 5f shell has several states in r²SCAN, and a calculation can end in one that is up to 0.1 eV per atom above the lowest, with another gap and another ranking of the magnetic orders. In our tests, r²SCAN's volumes for metals with moments on uranium, plutonium or americium ran from 6% too small to 15% too large.", "The ground state's moments on neptunium are the spins alone, without the orbital moments that spin–orbit coupling brings. The real moments on neptunium, and their order, may be quite different, and in many such metals they vanish.", "DFT can miss strong correlation in the 5f bands of neptunium, so the real states at the Fermi level may be quite different.", "r²SCAN can give a metal moments that are too large, or that the real one lacks, and can choose the wrong order."], "caution": "Some of these results are doubtful; see the notes after them.", "structure": {"cell": {"a": 5.997, "b": 10.39, "c": 6, "beta": 109.44}, "sites": [["Y", "2a", 0, 0, 0], ["Y", "4g", 0, 0.3325, 0], ["Y", "4h", 0, 0.1665, 0.5], ["Np", "2d", 0, 0.5, 0.5], ["N", "4i", 0.2557, 0, 0.7456], ["N", "8j", 0.2455, 0.3368, 0.747]], "relaxed_in": "r²SCAN", "starting_structure": "a calculated one from the Alexandria database"}, "values": {"band_gap_eV": 0.0}, "ground_state": {"method": "r²SCAN", "program": "dft", "energy_above_hull_meV_per_atom": 0, "band_gap_eV": 0.0, "band_gap_with_spin_orbit_eV": 0.0, "magnetic_order": "antiferromagnetic", "kind_of_order_is_decided_in_this_method": false}, "notes_on_the_results": {"notes": ["HSE06's state is the lower of two that were found with the d or f orbitals filled differently, by 6 meV per atom.", "The remaining notes are on the crystal's structure and ground state.", "The magnetic order is undecided, since the lowest states are too close to rank with confidence."]}, "run_times": {"this_property": ["HSE06 single point with band energies (24 atoms, 48 k-points, bands at 11 k-points, spin-polarised): 33 min on 16 vCPUs (Intel Xeon).", "HSE06 single point with band energies, 2 runs (24 atoms, 48 k-points, bands at 11 k-points, spin-polarised): 15 min each on 32 vCPUs (Intel Xeon).", "PBEsol+U single point, 3 runs (24 atoms, 10 k-points, spin-polarised): 33 to 82 s each on 4 vCPUs (Intel Xeon), summing to 2.6 min.", "PBEsol+U search for the lowest filling of the orbitals (24 atoms, 10 k-points, spin-polarised, light settings): 2.6 min on 4 vCPUs (Intel Xeon).", "HSE06 single point with band energies, with its SCF unconverged, 2 runs (24 atoms, 48 k-points, bands at 11 k-points, spin-polarised): 3.9 to 12 min each on 32 vCPUs (Intel Xeon).", "Together these used 34 vCPU-hours."]}}